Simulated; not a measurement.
{"formula": "Ba2RhTeO6", "space_group": "R-3m", "property": "relaxed structure and formation energy", "method": {"name": "r²SCAN", "program": "dft", "known_error": "On oxides and halides in our tests, it missed measured formation enthalpies by 0.07 eV per atom and volumes by 1% on average. Its competing phases and elements may have used any of our builds. Put on one zero, their energies agreed within 0.13 meV per atom in nine of ten, but about one magnetic run in fifty ended in another state."}, "notes": ["A learned potential took the relaxation's first steps, and DFT finished it. No distortion of lower symmetry was looked for, except any that an order of spins or orbitals brings, so the crystal may be unstable against one.", "The values with spin–orbit coupling rest on a further run, with no atom moved. All the others leave it out.", "The hull is built from a list of measured and predicted phases of these elements, in the same method. Most of those were relaxed by a learned potential and then loosely by DFT, which in a few left the potential's cell as it was.", "In our tests the cohesive energies of 22 transition metals missed by 0.4 eV per atom on average, and a compound carries its elements' errors in proportion.", "A label such as Ba1 counts that element's sites, in the structure's order.", "The formation energy is relative to bcc Ba, fcc Rh, trigonal Te and O₂ molecules.", "Our list of phases has no other structure of this formula, so none was compared."], "caution": "Some of these results are doubtful; see the notes after them.", "values": {"formation_energy_eV_per_atom": -1.922, "energy_above_hull_meV_per_atom": 87, "cohesive_energy_eV_per_atom": 4.8, "band_gap_eV": 0.84, "gap_is_direct": false, "least_direct_gap_eV": 1.13, "density_g_per_cm3": 6.73, "volume_Å3_per_atom": 14.83, "magnetic_order": "none", "formation_energy_with_spin_orbit_eV_per_atom": -1.916, "band_gap_with_spin_orbit_eV": 0.84, "least_direct_gap_with_spin_orbit_eV": 1.08, "dimensions_of_bonding": 3, "is_polar": false, "nearest_neighbours_Å": {"Te–O": 1.95, "Rh–O": 2.04, "Ba–O": 2.92}, "neighbours": {"Ba1 and Ba2": "12 O at 2.92 to 3.16 Å", "Rh": "6 O (3 at 2.04 and 3 at 2.14 Å) [RhO₆ octahedron, angles 77 to 95°]", "Te1": "6 O at 2.07 Å [TeO₆ octahedron]", "Te2": "6 O at 1.95 Å [TeO₆ octahedron, angles 86 to 94°]", "O1 and O2": "1 Te at 1.95 to 2.07 Å, 1 Rh at 2.04 to 2.14 Å (Te–O–Rh 82 to 179°) and 4 Ba at 2.92 to 3.16 Å"}, "shortest_distances_of_other_pairs_Å": {"Ba–Rh": 3.54}, "lowest_mixture_of_other_formulas": [{"formula": "Ba3TeO6", "space_group": "P-1", "share_of_atoms": 0.404, "formation_energy_eV_per_atom": -2.497, "structure_is_by_analogy": true}, {"formula": "BaTeO3", "space_group": "P2_1/m", "share_of_atoms": 0.298, "formation_energy_eV_per_atom": -2.097, "structure_is_from": "the Materials Project"}, {"formula": "Ba3Rh14O28", "space_group": "P-1", "share_of_atoms": 0.287, "formation_energy_eV_per_atom": -1.303, "structure_is_from": "the Materials Project"}, {"formula": "Rh", "share_of_atoms": 0.011}], "energy_above_that_mixture_meV_per_atom": 87}, "structure": {"cell": {"a": 5.84, "c": 30.12}, "sites": [["Ba", "6c", 0, 0, 0.1207], ["Ba", "6c", 0, 0, 0.2915], ["Rh", "6c", 0, 0, 0.411], ["Te", "3a", 0, 0, 0], ["Te", "3b", 0, 0, 0.5], ["O", "18h", 0.152, 0.848, 0.4604], ["O", "18h", 0.1667, 0.8333, 0.0398]], "relaxed_in": "r²SCAN", "before_relaxation": {"source": "a calculated one from the Alexandria database", "space_group": "R-3m", "cell": {"a": 5.91, "c": 30.684}, "sites": [["Ba", "6c", 0, 0, 0.1187], ["Ba", "6c", 0, 0, 0.2932], ["Rh", "6c", 0, 0, 0.4112], ["Te", "3a", 0, 0, 0], ["Te", "3b", 0, 0, 0.5], ["O", "18h", 0.1511, 0.8489, 0.4598], ["O", "18h", 0.1661, 0.8339, 0.0398]]}}, "notes_on_the_results": {"notes": ["Through its 12 O, Ba1 shares faces with 7 Ba, 3 Rh and 4 Te, and corners with 9 Ba and 3 Rh. Through its 12 O, Ba2 shares faces with 7 Ba, 4 Rh and 3 Te, and corners with 9 Ba and 3 Te. Through its 6 O, Rh shares faces with 7 Ba and 1 Te, and corners with 3 Ba and 3 Te. Through its 6 O, Te1 shares faces with 8 Ba, and corners with 6 Rh. Through its 6 O, Te2 shares faces with 6 Ba and 2 Rh, and corners with 6 Ba.", "No moments survive from a start with parallel spins.", "The band gap is indirect, from the zone-boundary point k = (0, 0, 1.5) to the zone-boundary point k = (0, 0.5, 1). The least direct gap lies at a point near k = (0, 0, 0.83). Here k is in the reciprocal axes of the conventional cell.", "In our tests on compounds of Rh, Ir, Pd, Pt or Au with oxygen or a halogen, so narrow a gap in r²SCAN was typically 45 to 65% narrower than HSE06's, which may itself be too wide."]}, "run_times": {"relaxation_and_ground_state": ["The learned potential PET-MAD, first guess at the structure, which DFT may not use (20 atoms): 12 s on 4 vCPUs (AMD EPYC).", "r²SCAN single point, 4 runs (20 atoms): from 8 s (49 k-points) to 30 s (200 k-points) on 4 vCPUs (AMD EPYC), summing to 77 s.", "r²SCAN relaxation (20 atoms, 64 k-points, 6 steps): 10 s on 16 vCPUs (AMD EPYC).", "r²SCAN single point with band energies (20 atoms, 81 k-points, bands at 51 k-points): 11 s on 16 vCPUs (AMD EPYC).", "r²SCAN single point with band energies, 2 runs (20 atoms, 81 k-points): 13 s (bands at 7 k-points) and 17 s (bands at 15 k-points) on 4 vCPUs (AMD EPYC).", "r²SCAN+SOC single point with band energies (20 atoms, 49 k-points, bands at 11 k-points): 17 s on 16 vCPUs (AMD EPYC).", "Together these used 18 vCPU-minutes."]}}